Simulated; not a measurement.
{"material": "P4₂/mnm IrO₂(110) on I4/mmm Gd₂BiO₂(103)", "family": "joints between two conductors", "design": {"substrate": "Gd2BiO2", "film": "IrO2", "fit": 1}, "method": "One abrupt interface between two stoichiometric slabs in vacuum, at 0 K, with the film strained to the substrate. Indices are on the axes of each space group's standard setting. Each crystal was relaxed beforehand in r²SCAN+rVV10 in VASP. The learned potential PET-MAD ranked its faces and endings, and with D3 chose the arrangement, and but for magnetic metals and some other magnets set the film's thinning and inner displacements and each slab's far face, which DFT holds as they are. r²SCAN+rVV10 in our DFT code (PAW, 480 eV, dipole correction) relaxed up to 6 Å on each side of the interface, and the same atoms of each slab alone, for up to three pairs of endings. The values are those of the pair with the highest work of separation less the cost of its two cuts, which is the potential's less what the bare slabs gain in DFT.", "check_against_measurements": {"summary": "The works were compared with published values for 30 pairs. The 6 pairs of solid elements, whose values rest on estimated surface energies, were 0.27 J/m² off (root mean square), but the 24 of a metal on a carbide, nitride or boride, mostly measured as liquid drops and then raised by 28% (the median by which the solid metals' calculated surface energies exceed their liquids' measured surface tensions), were 1.3 J/m² too high on average, and their differences hardly beat predicting none (1.15 against 1.26 J/m²). The work functions of 41 faces, nearly all of elements, were 0.31 eV off, and 0.11 eV too low on average. Works between other compounds, and the distance, are unchecked. About a fifth of the library was added after this comparison: most of its magnets, ordered alloys and semimetals, every crystal of over 24 atoms, and those with Pr, Nd or a noble gas.", "properties": {"work of separation": {"bar": "missed, with an error in a change of 1.18 J/m², against a bar of 0.45 and 1.44 for predicting no change", "least_change_taken_as_resolved": "1.45 J/m²"}, "contact potential": {"bar": "missed, with an error in a change of 0.41 eV, against a bar of 0.30 and 0.82 for predicting no change", "least_change_taken_as_resolved": "0.45 eV"}}}, "known_limit": "Where our DFT code holds a lanthanide's 4f shell in the core, it uses pslibrary's PAW files with an added f projector. That projector was set by agreement with VASP, so a repeat in VASP isn't wholly independent.", "warnings": ["The 4f electrons of Gd are held in the core, as for a trivalent atom, by pslibrary's PAW files with an added f projector that was set by agreement with VASP.", "Nothing tests how far the two crystals would react in time, or whether this interface could be grown. Other faces, endings or oxygen contents can give very different values."], "caution": "Some of these results are doubtful; see the notes after them.", "substrate": {"formula": "Gd2BiO2", "space_group": "I4/mmm", "lattice_lengths_A": [3.882, 3.882, 13.511], "face": "(103)", "cells_in_the_ending": 1, "outer_planes_before_relaxing": "O, Gd₂Bi at 0.7 Å, O at 1.5 Å, O at 2.9 Å", "on_the_relaxed_bare_face": "each element's outermost atom lies at a depth of 0.0 Å for O, 0.7 Å for Gd and 0.7 Å for Bi", "bare_work_function_eV": 3.77}, "film": {"formula": "IrO2", "space_group": "P4_2/mnm", "lattice_lengths_A": [4.47, 4.47, 3.159], "face": "(110)", "cells_in_the_ending": 1, "outer_planes_before_relaxing": "O, Ir₂O₂ at 1.2 Å, O at 2.4 Å", "on_the_relaxed_bare_face": "each element's outermost atom lies at a depth of 0.0 Å for O and 1.1 Å for Ir", "note": "The lattice lengths are the unstrained crystal's, and the bare levels the strained film's.", "bare_work_function_eV": 6.12}, "fit": "5 cells of IrO₂(110) on 3 of Gd₂BiO₂(103), with [1-1-2] along [3-1-1], in 103.9 Å² and 180 atoms; the film is strained by +2.9% and +1.1% in the plane and −0.9% along its normal", "values": {"work_of_separation_J_per_m2": 2.46, "shortest_distance_across_A": 2.04, "contact_potential_eV": 2.34}, "standard_errors": {}, "definitions": {"work_of_separation_J_per_m2": "The energy to part the interface into two relaxed slabs, with the film still strained.", "shortest_distance_across_A": "The shortest distance between an atom of the substrate and one of the film.", "contact_potential_eV": "The film's work function less the substrate's, on the bare faces that join."}, "search": ["the learned potential PET-MAD, with D3's dispersion, relaxed 32 placings, and has a work of separation of 2.40 J/m² for this one", "Gd₂BiO₂ ends, before relaxing and in one cell of its face, in O, Gd₂Bi at 0.7 Å, O at 1.5 Å, O at 2.9 Å", "IrO₂ ends, before relaxing and in one cell of its face, in O, Ir₂O₂ at 1.2 Å, O at 2.4 Å", "the potential has no spin, and was given Y in place of Gd"], "other_endings": [], "bonding": "shortest distance across 2.04 Å (Ir–O, the film's atom first); contacts within 1.17 times their covalent radii and 0.7 Å of both atoms' shortest: Ir–O 2.9 per nm² at 2.04–2.06 Å, O–Gd 14.4 per nm² at 2.25–2.76 Å, Ir–Gd 3.9 per nm² at 2.78–3.17 Å, Ir–Bi 1.0 per nm² at 2.86 Å", "structure": {"cell_A": [[1.941, 8.919, 0.0], [-11.646, 0.0, 0.0], [0.0, 0.0, 38.4]], "symbols": "O Gd Bi Gd O O Gd Bi Gd O O Gd Bi Gd O O Gd Bi Gd O O Gd Bi Gd O O Gd Bi Gd O O Gd Bi Gd O O Gd Bi Gd O O Gd Bi Gd O O Gd Bi Gd O O Gd Bi Gd O O Gd Bi Gd O O Ir Ir O O O O Ir Ir O O O O Ir Ir O O O O Ir Ir O O O O Ir Ir O O O O Ir Ir O O O O Ir Ir O O O O Ir Ir O O O O Ir Ir O O O O Ir Ir O O O O Ir Ir O O O O Ir Ir O O O O Ir Ir O O O O Ir Ir O O O O Ir Ir O O O O Ir Ir O O O O Ir Ir O O O O Ir Ir O O O O Ir Ir O O O O Ir Ir O O O", "substrate_atoms": 60, "positions_from_the_learned_potential_A": [[-7.77, 3.68, 7.59], [-7.77, 1.63, 8.43], [-7.78, 7.45, 8.39], [-5.83, 4.49, 8.28], [-5.83, 2.45, 9.06], [-7.77, 1.29, 10.57], [-5.83, 8.08, 11.26], [-7.76, 5.05, 11.25], [-5.83, 2.1, 11.3], [-9.71, 0.0, 11.98], [-5.83, 7.73, 13.51], [-5.87, 5.73, 14.56], [-7.59, 3.03, 13.84], [-7.8, 8.59, 14.16], [-7.75, 6.71, 15.2], [-5.94, 5.13, 16.65], [-6.14, 3.33, 17.91], [-8.45, 0.58, 17.47], [-7.74, 6.33, 17.51], [-9.1, 4.85, 16.41], [-3.88, 3.68, 7.59], [-3.88, 1.63, 8.43], [-3.9, 7.45, 8.39], [-1.95, 4.49, 8.28], [-1.94, 2.45, 9.06], [-3.88, 1.29, 10.57], [-1.94, 8.08, 11.26], [-3.88, 5.05, 11.25], [-1.94, 2.1, 11.3], [-5.82, 0.0, 11.98], [-1.92, 7.61, 13.47], [-1.91, 5.56, 14.54], [-4.3, 2.82, 14.07], [-3.84, 8.46, 14.14], [-3.89, 6.54, 15.22], [-2.42, 4.55, 16.29], [-1.98, 3.03, 17.79], [-4.36, 0.91, 16.52], [-3.83, 5.86, 17.45], [-3.98, 3.72, 18.28], [-0.0, 3.68, 7.59], [-0.0, 1.63, 8.43], [-0.01, 7.45, 8.39], [-9.71, 4.49, 8.28], [-9.71, 2.45, 9.06], [-0.0, 1.29, 10.57], [-9.71, 8.08, 11.26], [0.0, 5.05, 11.25], [-9.71, 2.1, 11.3], [-1.94, 0.0, 11.98], [-9.73, 7.68, 13.49], [-9.7, 5.69, 14.6], [0.08, 2.98, 13.86], [-0.02, 8.52, 14.21], [-0.03, 6.62, 15.37], [-9.93, 6.76, 18.17], [-10.38, 4.39, 18.0], [0.26, 1.2, 16.39], [-0.34, 7.5, 17.88], [-0.83, 5.16, 18.23], [-7.15, 8.76, 30.81], [-10.84, 2.5, 29.61], [-8.51, 7.86, 29.69], [0.11, 0.6, 29.72], [-1.21, 2.62, 29.73], [-7.14, 8.74, 28.46], [-10.83, 2.49, 27.7], [-7.14, 8.74, 26.52], [-0.54, 1.6, 26.52], [-1.63, 3.26, 26.53], [-9.17, 8.86, 26.53], [-10.83, 2.5, 25.33], [-7.14, 8.73, 24.56], [-10.83, 2.49, 23.39], [-8.5, 7.85, 23.37], [0.12, 0.58, 23.38], [-1.21, 2.61, 23.38], [-7.15, 8.7, 22.18], [-10.84, 2.46, 21.45], [-7.15, 8.75, 20.08], [-0.54, 1.55, 20.22], [-1.65, 3.25, 20.08], [-9.16, 8.84, 20.12], [-10.85, 2.49, 19.04], [-6.38, 1.62, 30.81], [-8.12, 4.29, 29.61], [-7.73, 0.72, 29.69], [-8.82, 2.39, 29.72], [-10.14, 4.4, 29.73], [-6.37, 1.61, 28.46], [-8.11, 4.28, 27.7], [-6.37, 1.6, 26.52], [-9.47, 3.39, 26.52], [1.09, 5.04, 26.53], [-8.39, 1.73, 26.53], [-8.11, 4.28, 25.33], [-6.37, 1.6, 24.56], [-8.1, 4.28, 23.38], [-7.73, 0.7, 23.37], [-8.81, 2.37, 23.38], [-10.13, 4.4, 23.38], [-6.37, 1.63, 22.21], [-8.09, 4.29, 21.44], [-6.42, 1.53, 20.22], [-9.44, 3.32, 20.31], [-10.55, 5.03, 20.23], [-8.4, 1.68, 20.32], [-8.04, 4.29, 18.91], [-9.87, 6.97, 30.81], [-1.91, 0.72, 29.61], [0.42, 6.07, 29.69], [-0.67, 7.74, 29.72], [-3.93, 0.83, 29.73], [-9.86, 6.96, 28.46], [-1.9, 0.71, 27.7], [-9.86, 6.95, 26.52], [-1.32, 8.74, 26.52], [-4.34, 1.48, 26.53], [-0.24, 7.08, 26.53], [-1.9, 0.71, 25.33], [-9.86, 6.95, 24.56], [-1.91, 0.71, 23.37], [0.43, 6.06, 23.37], [-0.66, 7.72, 23.37], [-3.93, 0.83, 23.37], [-9.85, 6.97, 22.17], [-1.94, 0.71, 21.41], [-9.85, 6.96, 20.21], [-1.37, 8.79, 20.2], [-4.42, 1.49, 20.14], [-0.25, 7.09, 20.16], [-1.92, 0.74, 18.91], [-0.94, 5.19, 30.81], [-2.68, 7.86, 29.61], [-2.29, 4.29, 29.69], [-3.38, 5.96, 29.72], [-4.7, 7.97, 29.73], [-0.93, 5.17, 28.46], [-2.68, 7.84, 27.7], [-0.93, 5.17, 26.52], [-4.04, 6.95, 26.52], [-5.12, 8.61, 26.53], [-2.95, 5.29, 26.53], [-2.68, 7.85, 25.33], [-0.93, 5.17, 24.56], [-2.68, 7.85, 23.37], [-2.28, 4.27, 23.38], [-3.37, 5.93, 23.37], [-4.7, 7.97, 23.37], [-0.94, 5.17, 22.2], [-2.7, 7.86, 21.4], [-0.95, 5.17, 20.26], [-4.06, 6.98, 20.21], [-5.14, 8.61, 20.12], [-2.98, 5.3, 20.19], [-2.63, 7.71, 18.83], [-3.66, 3.41, 30.81], [-5.4, 6.07, 29.61], [-5.01, 2.5, 29.69], [-6.1, 4.17, 29.72], [-7.42, 6.19, 29.73], [-3.65, 3.39, 28.46], [-5.39, 6.06, 27.7], [-3.65, 3.39, 26.52], [-6.75, 5.17, 26.52], [-7.84, 6.83, 26.53], [-5.67, 3.51, 26.53], [-5.4, 6.06, 25.33], [-3.65, 3.38, 24.56], [-5.39, 6.07, 23.38], [-5.0, 2.5, 23.38], [-6.08, 4.16, 23.38], [-7.41, 6.19, 23.37], [-3.62, 3.34, 22.2], [-5.41, 6.11, 21.43], [-3.72, 3.4, 20.26], [-6.76, 5.21, 20.24], [-7.85, 6.83, 19.92], [-5.73, 3.49, 20.21], [-5.47, 6.16, 18.97]], "relaxed_positions_A": [[-7.77, 3.68, 7.59], [-7.77, 1.63, 8.43], [-7.78, 7.45, 8.39], [-5.83, 4.49, 8.28], [-5.83, 2.45, 9.06], [-7.77, 1.29, 10.57], [-5.83, 8.08, 11.26], [-7.76, 5.05, 11.25], [-5.83, 2.1, 11.3], [-9.71, 0.0, 11.98], [-5.83, 7.67, 13.5], [-5.87, 5.65, 14.55], [-7.6, 2.84, 14.03], [-7.77, 8.61, 14.2], [-7.76, 6.68, 15.19], [-5.94, 5.12, 16.7], [-6.17, 3.3, 17.94], [-8.42, 0.55, 17.47], [-7.75, 6.35, 17.53], [-9.08, 4.85, 16.43], [-3.88, 3.68, 7.59], [-3.88, 1.63, 8.43], [-3.9, 7.45, 8.39], [-1.95, 4.49, 8.28], [-1.94, 2.45, 9.06], [-3.88, 1.29, 10.57], [-1.94, 8.08, 11.26], [-3.88, 5.05, 11.25], [-1.94, 2.1, 11.3], [-5.82, 0.0, 11.98], [-1.92, 7.62, 13.49], [-1.9, 5.54, 14.57], [-4.21, 2.73, 14.14], [-3.86, 8.48, 14.19], [-3.9, 6.51, 15.23], [-2.41, 4.56, 16.36], [-2.02, 3.0, 17.88], [-4.31, 0.88, 16.62], [-3.84, 5.89, 17.48], [-4.02, 3.74, 18.35], [-0.0, 3.68, 7.59], [-0.0, 1.63, 8.43], [-0.01, 7.45, 8.39], [-9.71, 4.49, 8.28], [-9.71, 2.45, 9.06], [-0.0, 1.29, 10.57], [-9.71, 8.08, 11.26], [0.0, 5.05, 11.25], [-9.71, 2.1, 11.3], [-1.94, 0.0, 11.98], [-9.74, 7.7, 13.52], [-9.71, 5.67, 14.58], [0.05, 2.83, 14.0], [-0.03, 8.56, 14.24], [-0.03, 6.61, 15.44], [-9.93, 6.72, 18.24], [-10.4, 4.37, 18.01], [0.26, 1.09, 16.58], [-0.35, 7.45, 17.89], [-0.85, 5.17, 18.29], [-7.16, 8.78, 30.87], [-10.84, 2.52, 29.66], [-8.51, 7.87, 29.75], [0.11, 0.62, 29.78], [-1.21, 2.64, 29.79], [-7.15, 8.76, 28.52], [-10.83, 2.51, 27.75], [-7.15, 8.75, 26.58], [-0.55, 1.62, 26.58], [-1.63, 3.28, 26.59], [-9.17, 8.88, 26.58], [-10.84, 2.51, 25.39], [-7.15, 8.75, 24.62], [-10.83, 2.5, 23.46], [-8.5, 7.86, 23.43], [0.11, 0.6, 23.45], [-1.21, 2.62, 23.45], [-7.15, 8.72, 22.24], [-10.84, 2.47, 21.54], [-7.15, 8.76, 20.16], [-0.54, 1.56, 20.33], [-1.65, 3.24, 20.22], [-9.17, 8.85, 20.21], [-10.83, 2.49, 19.17], [-6.38, 1.64, 30.87], [-8.12, 4.3, 29.66], [-7.73, 0.74, 29.75], [-8.82, 2.4, 29.78], [-10.14, 4.42, 29.79], [-6.37, 1.62, 28.52], [-8.11, 4.29, 27.75], [-6.37, 1.62, 26.58], [-9.48, 3.4, 26.58], [1.09, 5.06, 26.59], [-8.39, 1.74, 26.58], [-8.12, 4.3, 25.39], [-6.37, 1.62, 24.62], [-8.11, 4.3, 23.45], [-7.74, 0.73, 23.43], [-8.81, 2.39, 23.45], [-10.13, 4.42, 23.44], [-6.39, 1.7, 22.29], [-8.1, 4.3, 21.52], [-6.42, 1.53, 20.33], [-9.45, 3.33, 20.41], [-10.55, 5.04, 20.31], [-8.39, 1.69, 20.38], [-8.08, 4.29, 19.0], [-9.88, 6.99, 30.87], [-1.91, 0.74, 29.66], [0.42, 6.09, 29.75], [-0.67, 7.76, 29.78], [-3.93, 0.85, 29.79], [-9.86, 6.98, 28.52], [-1.9, 0.73, 27.75], [-9.86, 6.97, 26.58], [-1.32, 8.75, 26.58], [-4.35, 1.49, 26.59], [-0.24, 7.09, 26.58], [-1.91, 0.73, 25.39], [-9.86, 6.97, 24.62], [-1.92, 0.72, 23.44], [0.42, 6.08, 23.44], [-0.67, 7.74, 23.44], [-3.94, 0.85, 23.43], [-9.86, 6.99, 22.25], [-1.94, 0.72, 21.49], [-9.86, 6.97, 20.28], [-1.36, 8.78, 20.29], [-4.4, 1.48, 20.22], [-0.25, 7.1, 20.24], [-1.91, 0.7, 19.02], [-0.95, 5.21, 30.87], [-2.69, 7.87, 29.66], [-2.3, 4.31, 29.75], [-3.39, 5.97, 29.78], [-4.71, 7.99, 29.79], [-0.94, 5.19, 28.52], [-2.68, 7.86, 27.75], [-0.93, 5.19, 26.58], [-4.04, 6.97, 26.58], [-5.12, 8.63, 26.59], [-2.96, 5.31, 26.58], [-2.68, 7.86, 25.39], [-0.93, 5.18, 24.62], [-2.69, 7.86, 23.43], [-2.29, 4.29, 23.45], [-3.38, 5.95, 23.44], [-4.71, 7.99, 23.43], [-0.95, 5.18, 22.28], [-2.7, 7.86, 21.48], [-0.95, 5.17, 20.33], [-4.05, 6.97, 20.3], [-5.12, 8.61, 20.16], [-2.98, 5.29, 20.29], [-2.61, 7.69, 18.95], [-3.66, 3.42, 30.87], [-5.41, 6.09, 29.66], [-5.02, 2.52, 29.75], [-6.11, 4.19, 29.78], [-7.42, 6.2, 29.79], [-3.65, 3.41, 28.52], [-5.4, 6.08, 27.75], [-3.65, 3.4, 26.58], [-6.76, 5.19, 26.58], [-7.84, 6.85, 26.59], [-5.68, 3.53, 26.58], [-5.4, 6.08, 25.39], [-3.65, 3.4, 24.62], [-5.4, 6.09, 23.44], [-5.01, 2.52, 23.45], [-6.08, 4.18, 23.45], [-7.42, 6.2, 23.44], [-3.62, 3.35, 22.28], [-5.42, 6.12, 21.5], [-3.72, 3.4, 20.33], [-6.77, 5.22, 20.33], [-7.85, 6.86, 20.06], [-5.74, 3.5, 20.28], [-5.46, 6.14, 19.06]], "largest_force_eV_per_A": 0.045}, "notes_on_the_results": {"warnings": ["The joined cell has rearranged, moving an atom of O in Gd₂BiO₂ by 2.5 Å, and another search could end elsewhere."]}, "run_times": ["structure search with the learned potential PET-MAD and D3 (180 atoms): 454 s on 16 vCPUs (AMD EPYC).", "r²SCAN+rVV10 relaxation of a slab in our DFT code, 3 runs (60 to 180 atoms): 419 to 4,323 s each on 16 vCPUs (Intel Xeon).", "r²SCAN+rVV10 single point of a slab in our DFT code (180 atoms): 873 s on 60 vCPUs (Intel Xeon).", "r²SCAN+rVV10 single point of a slab in our DFT code (60 atoms): 372 s on 16 vCPUs (Intel Xeon).", "r²SCAN+rVV10 relaxation of a slab in our DFT code (120 atoms): 238 s on 16 vCPUs (Intel Xeon).", "r²SCAN+rVV10 single point of a slab in our DFT code (120 atoms): 355 s on 16 vCPUs (Intel Xeon)."]}